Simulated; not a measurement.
{"formula": "NiS2", "space_group": "Pa-3", "property": "each d shell's own U and V, and the gap and moments with them", "method": {"name": "linear response for U and V in r²SCAN, starting from the crystal as relaxed in r²SCAN", "program": "dft", "settings": {"element": "Ni"}, "run_in": "r²SCAN+U+V", "as_run": ["The DFT code calculated U and V by linear response in r²SCAN, from small finite shifts of the levels, in the ground state's magnetic order and with no atom moved, and repeated that until they were self-consistent."], "by_quantity": ["band gap, spin moment of Ni: r²SCAN with its own U and V"], "in_general": "U, the repulsion within a d shell, and V, that with the ligands' p shells, come from their occupations' response to shifted levels, self-consistently in r²SCAN, on the ground state's structure and magnetic order. A U belongs to its functional and orbitals, here the 2+ ions'. Gaps missed measured ones by 0.4 eV on average in chlorides, bromides and chalcogenides, and 1 in oxides. MnF₂'s is over 3 eV too narrow. The DFT code calculates the states, their responses and each U and V. Our own scripts take means, gaps and orbitals' shares from its outputs, and the middle of any V that it gives only as a range.", "caveats": ["U and V are calculated, but the orbitals on which they act were chosen here partly for giving gaps nearer to some measured ones, perhaps including this crystal's."]}, "notes": ["The DFT code calculated U and V by linear response in r²SCAN, from small finite shifts of the levels, in the ground state's magnetic order and with no atom moved, and repeated that until they were self-consistent."], "values": {"mean_U_by_linear_response_in_r²SCAN_in_eV": 5.94, "mean_V_to_the_ligands_by_linear_response_in_r²SCAN_in_eV": 0.26, "band_gap_by_r²SCAN+U+V_in_eV": 2.28, "band_gap_by_r²SCAN+U_with_its_own_U_and_no_V_in_eV": 2.29, "largest_moment_of_an_atom_by_r²SCAN+U+V_in_μB": 1.62}, "structure": {"cell": {"a": 5.695}, "sites": [["Ni", "4a", 0, 0, 0], ["S", "8c", 0.3953, 0.3953, 0.3953]], "relaxed_in": "r²SCAN", "starting_structure": "a measured one from the Crystallography Open Database"}, "notes_on_the_results": {"notes": ["U: Ni 5.94 eV. V: Ni–S 0.26 eV at 2.40 Å.", "Raising the d levels of one Ni atom drives electrons out of its shell at 0.130 per eV with the potential held, and at 0.0739 once the other electrons have responded. U is roughly the difference of those two rates' reciprocals.", "Occupations of the natural d orbitals, out of 1: Ni, 8.30 electrons, majority 0.99 × 5 and minority 0.99 × 3, 0.19 × 2.", "Band gap: U and V give 2.28 eV, the same U alone gives 2.29 eV, and plain r²SCAN gives 0.56 eV.", "Moments within atomic spheres, with U and V, with the same U alone and with neither, in turn: Ni 1.62, 1.64 and 1.31 μB.", "Within 0.3 eV of the k-mesh's band edges, the valence band is 82% S p and 15% Ni d, and the conduction band 82% S p and 18% other orbitals. Here d is counted on the 2+ ions' orbitals, and the other orbitals are all the rest, such as s bands and the other cations' empty shells."]}, "run_times": {"this_calculation": ["r²SCAN+U+V self-consistent Hubbard parameters by finite-difference linear response with ground states and bands (24 atoms, 2×2×2 k-mesh, spin-polarised): 7.9 min on 32 vCPUs (AMD EPYC)."]}}